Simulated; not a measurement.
{"formula": "Cs3OBr", "space_group": "P6_3/mmc", "property": "refractive index and optical absorption", "method": {"name": "r²SCAN+rVV10 by independent particles, moved to HSE06's gap, without excitons, local fields, phonons or spin–orbit coupling", "program": "dft", "known_error": "In our tests on 54 crystals with direct gaps over 1.2 eV, it missed the refractive index measured below the gap by 3% on average, while Abbe numbers were about a quarter too high, and absorption near the edge was often only half the measured."}, "notes": ["The onsets share the error of HSE06's gap. In our tests on 150 semiconductors to which it gave 1 to 4 eV, HSE06 missed the measured gap by 0.3 eV on average, and was up to about 1 eV too narrow in ionic ones.", "The remaining notes are on the crystal's structure and ground state.", "The gap in r²SCAN+rVV10 is typically 20 to 30% too narrow, by our tests."], "structure": {"cell": {"a": 7.712, "c": 6.981}, "sites": [["Cs", "6h", 0.8382, 0.6764, 0.25], ["O", "2a", 0, 0, 0], ["Br", "2c", "1/3", "2/3", 0.25]], "relaxed_in": "r²SCAN+rVV10", "starting_structure": "a calculated one from the Materials Project"}, "values": {"refractive_index_at_long_wavelengths": 1.8, "electronic_permittivity": 3.25, "refractive_index_at_589_nm": 1.86, "refractive_index_at_589_nm_by_polarisation": {"across c": 1.85, "along c": 1.87}, "birefringence_at_long_wavelengths": 0.016, "birefringence_at_589_nm": 0.024, "abbe_number": 20, "onset_of_direct_absorption_at_1_per_μm_eV": 3.23, "onset_above_band_gap_eV": 0.22, "onset_of_direct_absorption_at_10_per_μm_eV": 4.29, "direct_absorption_at_589_nm_per_μm": 0, "efficiency_of_an_ideal_solar_cell_0.5_μm_thick_by_direct_absorption_percent": 2.5}, "ground_state": {"method": "r²SCAN+rVV10", "program": "dft", "energy_above_hull_meV_per_atom": 0, "magnetic_order": "none"}, "notes_on_the_results": {"notes": ["Every transition is moved up by 0.79 eV, which makes the least direct gap 3.01 eV, as in HSE06. That is also its band gap.", "The transition across r²SCAN+rVV10's least direct gap, at Γ, is weak: its Kane energy 2|p|²/m is 0.28 eV, as a mean over polarisations (0.00 across c and 0.85 along c). The first transition at that point whose mean Kane energy is 1 eV or more lies 1.25 eV higher.", "Some polarisation reaches 1 per μm at 3.11 eV, and at 3.27 eV all of them do, a spread of 0.15 eV. By axis, it is first reached at 3.27 eV across c and 3.11 eV along c.", "Up to 10 eV, the mean ε₂, smoothed by 0.1 eV, has 5 peaks, of which the lowest in energy and the most prominent are 2.5 at 4.7 eV, 2.7 at 5.6 eV, 2.1 at 6.3 eV and 3.8 at 7.4 eV.", "Sunlight (AM1.5G) offers 1.8 mA/cm² above the band gap of 3.01 eV, of which a film 500 nm thick on a mirror, with no reflection at its front, absorbs 1.0. With only the radiative loss of a perfect absorber with that gap, a film's efficiency would be 2.5%."]}, "run_times": {"this_property": ["HSE06 single point with band energies (10 atoms, 36 k-points, bands at 2 k-points): 14 s on 16 vCPUs (Intel Xeon 6975P-C).", "r²SCAN+rVV10 single point with independent-particle optics (10 atoms, 4×4×4 k-mesh, 102 bands, k·p interpolation between the k-points): 54 s on 4 vCPUs (Intel Xeon).", "r²SCAN+rVV10 single point with independent-particle optics (10 atoms, 4×4×4 k-mesh, 1 k-point for the optics, 21 empty bands): 14 s on 4 vCPUs (AMD EPYC).", "Together these used 8.3 vCPU-minutes."]}}